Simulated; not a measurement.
{"formula": "Th2N2Se", "space_group": "P6_3/mmc", "property": "spin–orbit splittings at the band edges", "method": {"name": "r²SCAN with spin–orbit coupling", "program": "dft", "known_error": "In our tests on 11 semiconductors with no atom heavier than tellurium, r²SCAN's split-off energies were typically 5% under the measured ones (in Carrier and Wei, arXiv:cond-mat/0403409), while its gaps are usually too narrow, and its spin splittings have had only one test against measurement (Sakano et al., arXiv:1205.3005)."}, "notes": ["The bands, and so the gap, were made self-consistent with spin–orbit coupling, with no atom moved.", "The crystal has an inversion, which with time reversal keeps every level twofold, so no band's spins are split.", "The remaining notes are on the crystal's structure and ground state.", "The gap in r²SCAN is typically 20 to 30% too narrow, by our tests.", "With spin–orbit coupling a gap in r²SCAN is usually too narrow, so it needn't be nearer the real one than the gap without."], "structure": {"cell": {"a": 4.032, "c": 14.525}, "sites": [["Th", "4f", "1/3", "2/3", 0.1009], ["N", "4f", "1/3", "2/3", 0.5629], ["Se", "2b", 0, 0, 0.25]], "relaxed_in": "r²SCAN", "starting_structure": "a calculated one from the Alexandria database"}, "values": {"r²SCAN_gap_without_the_coupling_eV": 1.66, "r²SCAN_gap_with_the_coupling_eV": 1.54, "valence_top_at": "K", "conduction_bottom_at": "Γ", "valence_spin_splitting_meV": 0, "valence_spin_splitting_coefficient_α_eV_Å": 0, "conduction_spin_splitting_meV": 0, "conduction_spin_splitting_coefficient_α_eV_Å": 0}, "ground_state": {"method": "r²SCAN", "program": "dft", "energy_above_hull_meV_per_atom": 13, "magnetic_order": "none"}, "notes_on_the_results": {"notes": ["Without the coupling, neither edge is a threefold level that lies clear of the other bands, so no split-off energy is given.", "The remaining notes are on the crystal's structure and ground state.", "The crystal lies 13 meV per atom above another structure of this formula, one from the Materials Project in space group P-3m1."]}, "run_times": {"this_property": ["r²SCAN+SOC single point with band energies (10 atoms, 72 k-points, with a search for the band edges over many further k-points): 12 s on 16 vCPUs (Intel Xeon)."]}}